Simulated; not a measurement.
{"material": "amorphous Ge₂₂Sb₂₂Te₅₆", "family": "selector and phase-change alloys", "design": {"base": "Te", "second": "Ge", "second_percent": 22, "third": "Sb", "third_percent": 22, "fourth": null, "fourth_percent": 0}, "nominal_atomic_percent": {"Ge": 22.0, "Sb": 22.0, "Te": 56.0}, "method": "One cell of this glass, which learned potentials quenched from the melt and DFT then relaxed. One cell's values scatter about the glass's. The melts were cooled under a load, which was chosen to bring six trial glasses near their measured densities. So fast a quench leaves more disorder than a real glass has, and the composition may really crystallise or unmix. The cells were relaxed in r²SCAN+rVV10 at one k-point, without spin, first by VASP and then more tightly by our DFT code, which moved this cell's atoms by up to 0.82 Å. The density, the neighbours, the spectrum and HSE06's levels are our DFT code's, of the cells as it left them. The moduli, the formation energy and any dielectric constant are VASP's, of the cells as VASP had left them. A cell counts as relaxed if no force is over 0.15 eV/Å. A learned potential proposes how the ions follow a strain or a field, and directions in which it slides are pinned. That can leave one cell's modulus a fifth too high. The moduli are Voigt's averages, an upper bound. Neighbours are counted within 0.4 Å of the sum of their covalent radii but not across four-membered rings, and their means are over the atoms. The mean bond length averages each kind of bond's median. The formation energy is from the elements' crystals and molecules, whose runs had their own cutoff and k-meshes, with no correction. The electrons' responses are plain r²SCAN's. The spectrum is our DFT code's, of independent electrons on a 2×2×2 mesh, with the empty bands raised by HSE06's shift. Tauc's line is fitted where α is 100,000 to 400,000 per cm. The index is at 1550 nm, from that spectrum alone. The index leaves out the defects' absorption, below the Tauc gap or under 0.25 eV in r²SCAN. A nearly gapless cell's index can be a fifth from the others'. In plain r²SCAN this cell's gap is 0.68 eV at Γ, but 0.50 eV on the spectrum's mesh, so a gap at Γ overstates its band gap.", "check_against_measurements": {"summary": "Against measurements on chalcogenide films and glasses, this method's mean error, and its root-mean-square error in a change, were: density 3% low and 4% (32 cases, and 1 with no value); Young's modulus 14% low and 20% (32 cases); index 7% high and 11% (18 cases); dielectric constant κ 4% high and 24% (8 cases, and 2 with no value); Tauc gap 22% low and 29% (27 cases). Over amorphous materials of all sorts, they were 1% high and 2% for 50 bond lengths, and 1% high and 13% for 53 coordination numbers. Between like materials the Tauc gap did no better than predicting no change. There were too few cases to judge dielectric constant κ. No formation energy or thermal conductivity was compared. The check didn't have our DFT code's relaxation, spectra and levels, so the errors with those are untested.", "properties": {"density": {"bar": "met", "least_change_taken_as_resolved": "10%"}, "Young's modulus": {"bar": "missed, with an error in a change of 20%, against a bar of 13% and 44% for predicting no change", "least_change_taken_as_resolved": "22%"}, "refractive index": {"bar": "missed, with an error in a change of 11%, against a bar of 3.5% and 22% for predicting no change", "least_change_taken_as_resolved": "13%"}, "mean bond length": {"bar": "missed, with an error in a change of 2.7% among films, against a bar of 2% and 22% for predicting no change", "least_change_taken_as_resolved": "4%"}, "mean coordination number": {"bar": "missed, with an error in a change of 13% (15% among films), against a bar of 10% and 69% for predicting no change", "least_change_taken_as_resolved": "17%"}}, "failed": {"Tauc gap, between like materials": "an error in a change of 29%, against a bar of 9% and 24% for predicting no change"}}, "atoms_in_the_cell": {"Ge": 22, "Sb": 22, "Te": 56}, "density_g_per_cm3": 5.636, "youngs_modulus_gpa": null, "mean_coordination": 2.74, "mean_bond_length_angstrom": 2.794, "formation_energy_ev_per_atom": 0.03, "static_dielectric_constant": null, "refractive_index": 4.672, "tauc_gap_ev": 0.623, "bulk_modulus_gpa": null, "shear_modulus_gpa": null, "electronic_dielectric_constant": null, "hse06_gap_between_levels_at_gamma_ev": 0.934, "failures": [], "structure_from_the_learned_potential": {"cubic_cell_side_angstrom": 14.865, "positions_angstrom": {"Ge": [[13.501, 3.033, 7.491], [0.191, 8.707, 1.957], [4.648, 5.096, 14.091], [14.447, 1.797, 3.629], [11.255, 13.413, 6.789], [10.281, 8.773, 13.666], [13.978, 8.377, 12.336], [4.737, 13.466, 5.389], [6.126, 6.943, 7.728], [12.875, 12.139, 13.201], [6.318, 3.004, 6.327], [8.324, 11.361, 0.638], [14.805, 5.57, 9.759], [14.596, 13.38, 11.769], [11.472, 3.187, 0.795], [2.304, 10.172, 5.316], [5.869, 12.064, 0.72], [9.489, 3.193, 12.491], [6.217, 8.661, 13.221], [4.751, 11.929, 9.096], [2.421, 2.73, 5.927], [9.366, 9.221, 7.192]], "Sb": [[6.572, 13.976, 9.081], [0.319, 12.48, 7.83], [9.775, 5.76, 5.625], [9.56, 6.646, 9.931], [10.251, 6.05, 13.44], [6.231, 4.033, 10.439], [9.401, 4.945, 1.156], [10.189, 1.806, 4.826], [9.073, 11.983, 6.095], [3.465, 2.81, 2.14], [3.099, 9.432, 0.784], [10.842, 14.147, 10.291], [1.155, 12.824, 1.14], [14.214, 2.637, 12.003], [7.172, 14.127, 12.348], [5.033, 8.356, 2.597], [1.08, 6.072, 0.576], [5.197, 1.108, 13.327], [8.113, 0.757, 1.615], [9.705, 9.18, 2.964], [11.964, 12.238, 2.906], [3.086, 4.381, 7.916]], "Te": [[8.77, 12.276, 9.439], [4.671, 6.349, 10.072], [2.323, 3.598, 14.402], [0.058, 10.401, 13.705], [0.04, 11.143, 3.17], [7.836, 7.942, 5.344], [1.981, 7.81, 4.028], [4.508, 1.495, 4.874], [5.105, 5.19, 1.898], [0.427, 8.102, 10.125], [10.992, 1.028, 2.205], [11.657, 9.174, 11.462], [11.663, 9.749, 0.822], [13.995, 3.459, 1.14], [13.547, 13.928, 0.316], [1.411, 3.949, 3.796], [1.358, 14.781, 13.328], [5.876, 10.947, 6.82], [8.242, 4.564, 8.409], [7.833, 8.766, 9.357], [0.425, 1.171, 6.434], [4.392, 11.061, 13.672], [12.548, 4.438, 10.459], [8.069, 3.438, 3.929], [7.227, 8.18, 0.855], [12.994, 13.948, 4.945], [1.689, 3.96, 10.827], [4.059, 8.936, 7.287], [13.734, 6.16, 13.739], [11.09, 6.68, 3.177], [2.981, 7.326, 13.643], [5.057, 14.614, 0.97], [1.183, 11.693, 10.386], [10.68, 0.822, 7.944], [3.512, 14.593, 11.547], [4.669, 11.294, 2.913], [11.373, 7.365, 7.507], [11.548, 10.231, 4.893], [14.004, 7.242, 3.966], [13.901, 0.505, 10.146], [0.098, 5.404, 7.155], [11.456, 1.743, 13.442], [4.827, 2.195, 8.767], [7.683, 6.298, 12.358], [9.005, 12.932, 3.291], [12.313, 11.971, 8.732], [1.706, 0.026, 2.962], [12.25, 3.729, 5.103], [7.751, 2.977, 14.563], [8.437, 1.329, 10.873], [8.315, 10.399, 12.854], [7.199, 14.394, 6.316], [3.238, 13.635, 7.665], [0.162, 9.855, 6.846], [9.127, 13.802, 14.442], [4.861, 5.275, 5.782]]}}, "structure_relaxed_by_dft": {"cubic_cell_side_angstrom": 14.986, "positions_angstrom": {"Ge": [[13.683, 2.989, 7.552], [0.191, 8.815, 2.017], [5.179, 5.706, 14.498], [14.578, 1.901, 3.567], [11.117, 13.192, 6.812], [10.647, 8.825, 13.798], [14.241, 8.377, 12.404], [4.66, 13.629, 5.551], [6.253, 6.841, 7.771], [12.954, 12.168, 13.229], [6.428, 2.863, 6.378], [8.669, 12.031, 1.289], [14.946, 5.48, 9.823], [14.599, 13.563, 11.846], [11.588, 3.242, 0.834], [2.475, 10.275, 5.66], [6.16, 12.318, 0.999], [9.607, 3.297, 12.335], [6.598, 9.014, 13.007], [4.439, 11.891, 9.2], [2.464, 2.69, 5.931], [9.337, 9.276, 7.167]], "Sb": [[6.312, 13.877, 9.481], [0.156, 12.747, 7.884], [9.858, 5.841, 5.572], [9.827, 6.629, 9.845], [10.504, 6.157, 13.597], [6.383, 4.004, 10.456], [9.497, 5.016, 1.086], [10.292, 1.762, 4.905], [9.061, 11.747, 5.802], [3.43, 2.833, 2.015], [3.121, 9.737, 0.684], [10.719, 14.007, 10.417], [1.088, 13.137, 0.948], [14.225, 2.636, 12.09], [7.076, 14.287, 12.504], [5.004, 8.598, 2.492], [1.274, 6.098, 0.557], [5.109, 1.193, 13.465], [8.17, 0.997, 1.592], [9.916, 9.07, 2.576], [12.317, 12.349, 2.751], [3.162, 4.359, 7.95]], "Te": [[8.484, 12.208, 9.98], [4.823, 6.284, 10.16], [2.503, 3.738, 14.452], [0.086, 10.509, 13.726], [0.013, 11.365, 3.107], [7.863, 7.942, 5.313], [2.017, 8.072, 4.092], [4.541, 1.406, 4.886], [5.098, 5.141, 2.148], [0.553, 8.0, 10.182], [11.083, 1.064, 2.266], [11.906, 9.147, 11.525], [12.14, 9.635, 0.828], [14.142, 3.442, 1.051], [13.475, 13.958, 0.259], [1.439, 3.979, 3.803], [1.206, 0.174, 13.396], [5.82, 10.833, 7.138], [8.315, 4.602, 8.325], [8.09, 8.766, 9.45], [0.433, 1.153, 6.357], [4.84, 11.252, 13.957], [12.62, 4.501, 10.54], [8.181, 3.441, 4.027], [6.902, 7.805, 0.466], [12.85, 14.039, 5.051], [1.627, 3.698, 10.736], [3.985, 8.791, 7.469], [13.996, 6.197, 13.887], [11.347, 6.625, 3.128], [3.048, 7.569, 13.812], [5.207, 14.862, 1.043], [1.029, 11.882, 10.423], [10.456, 0.428, 7.999], [3.437, 14.619, 11.841], [5.083, 11.378, 3.201], [11.459, 7.578, 7.35], [11.405, 10.295, 4.654], [14.179, 7.372, 4.037], [13.727, 0.499, 10.249], [0.036, 5.379, 7.197], [11.5, 1.882, 13.562], [4.869, 2.207, 8.868], [8.026, 6.513, 12.293], [8.335, 13.714, 3.523], [12.23, 11.851, 8.759], [1.625, 0.004, 2.95], [12.309, 3.719, 5.246], [7.849, 3.239, 14.427], [8.523, 1.206, 10.995], [8.784, 10.587, 13.376], [7.053, 14.288, 6.754], [3.065, 13.755, 7.755], [0.069, 10.155, 6.817], [9.24, 14.088, 14.603], [5.006, 5.171, 5.858]]}}, "structure_as_vasp_had_left_it": {"cubic_cell_side_angstrom": 15.004, "positions_angstrom": {"Ge": [[13.683, 3.039, 7.579], [0.221, 8.831, 2.063], [4.715, 5.316, 14.292], [14.651, 1.783, 3.722], [11.203, 13.35, 6.85], [10.534, 8.861, 13.825], [14.171, 8.414, 12.463], [4.721, 13.597, 5.476], [6.22, 6.927, 7.776], [12.997, 12.187, 13.29], [6.445, 2.919, 6.356], [8.618, 11.74, 0.698], [14.964, 5.493, 9.858], [14.678, 13.537, 11.881], [11.616, 3.339, 0.801], [2.397, 10.281, 5.524], [6.131, 12.299, 0.8], [9.647, 3.321, 12.441], [6.407, 8.858, 13.228], [4.553, 11.982, 9.124], [2.5, 2.693, 5.957], [9.456, 9.339, 7.256]], "Sb": [[6.416, 13.999, 9.333], [0.212, 12.716, 7.909], [9.892, 5.835, 5.658], [9.675, 6.642, 9.999], [10.388, 6.178, 13.616], [6.282, 4.028, 10.483], [9.474, 5.049, 1.154], [10.392, 1.727, 4.853], [9.088, 11.946, 5.881], [3.456, 2.791, 2.084], [3.147, 9.62, 0.801], [10.786, 14.162, 10.403], [1.087, 12.994, 1.1], [14.307, 2.627, 12.114], [7.098, 14.431, 12.407], [5.164, 8.601, 2.57], [0.999, 6.104, 0.662], [5.114, 1.26, 13.476], [8.239, 0.92, 1.558], [9.799, 9.11, 2.797], [12.09, 12.437, 2.858], [3.18, 4.417, 7.922]], "Te": [[8.591, 12.331, 9.826], [4.748, 6.342, 10.148], [2.378, 3.759, 14.527], [0.079, 10.498, 13.796], [14.989, 11.319, 3.192], [7.934, 7.982, 5.392], [1.995, 7.945, 4.131], [4.567, 1.435, 4.853], [5.123, 5.115, 1.968], [0.5, 8.017, 10.264], [11.158, 1.123, 2.168], [11.855, 9.213, 11.573], [11.936, 9.702, 0.878], [14.138, 3.523, 1.224], [13.585, 13.983, 0.285], [1.449, 3.943, 3.841], [1.237, 0.102, 13.464], [5.852, 10.93, 6.994], [8.254, 4.612, 8.41], [8.025, 8.827, 9.482], [0.461, 1.164, 6.448], [4.637, 11.199, 13.943], [12.651, 4.459, 10.546], [8.226, 3.35, 3.978], [7.174, 7.946, 0.702], [12.966, 14.065, 5.063], [1.668, 3.737, 10.751], [4.019, 8.897, 7.393], [13.847, 6.214, 13.885], [11.28, 6.687, 3.193], [2.936, 7.5, 13.904], [5.212, 14.844, 0.994], [1.147, 11.899, 10.445], [10.596, 0.612, 7.994], [3.468, 14.722, 11.808], [5.24, 11.423, 3.117], [11.465, 7.453, 7.508], [11.491, 10.357, 4.78], [14.193, 7.358, 4.064], [13.833, 0.484, 10.281], [0.057, 5.422, 7.228], [11.585, 1.897, 13.584], [4.851, 2.216, 8.807], [7.845, 6.433, 12.402], [9.061, 13.386, 3.334], [12.29, 11.969, 8.801], [1.711, 14.937, 3.019], [12.372, 3.737, 5.217], [7.896, 3.138, 14.549], [8.551, 1.344, 10.933], [8.605, 10.526, 13.105], [7.151, 14.42, 6.598], [3.113, 13.782, 7.674], [0.098, 10.102, 6.887], [9.22, 14.08, 14.462], [5.02, 5.229, 5.812]]}}, "notes_on_the_results": {"why_null": "Values of youngs_modulus_gpa, bulk_modulus_gpa, shear_modulus_gpa, electronic_dielectric_constant and static_dielectric_constant that aren't known to be sound are left out."}, "run_times": ["melt and quench on a learned NEP in LAMMPS, and an anneal on PET-MAD-S 1.6, 6 runs (100 atoms): 814 to 1,649 s each on 4 vCPUs (AMD EPYC).", "r²SCAN+rVV10 relaxation in our DFT code, 5 runs (100 atoms): 88 to 176 s each on 8 vCPUs (AMD EPYC, Intel Xeon).", "r²SCAN optical spectrum and HSE06 levels in our DFT code, 5 runs (100 atoms): 126 to 238 s each on 16 vCPUs (AMD EPYC, Intel Xeon)."]}